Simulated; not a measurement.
{"formula": "BaNi3(CO3)4", "space_group": "R32", "property": "electric field gradients and quadrupole couplings", "method": {"name": "r²SCAN+U (U = 2.4 eV on Ni)", "program": "our DFT code", "known_error": "In our tests on 74 crystals, none a known magnet or with a U, 83 quadrupole couplings lay typically 10% from the measured ones, but small ones can be far off, and in four salts with nearly degenerate d orbitals Fe's Mössbauer splittings were mostly 1.6 to 3 times too large."}, "notes": ["The gradients are for atoms at rest. Vzz is the tensor's principal value of largest size. A coupling is the size of eQVzz/h, for the isotope's tabulated quadrupole moment Q (Stone, IAEA, INDC(NDS)-0833, 2021). A site's number counts its element's sites in the structure's order.", "The gradient at Ni is less sure than the known error says. In our repeats of gradients over 0.3 × 10²¹ V/m² that passed our other checks, our DFT code's and VASP's sizes differed by over a quarter at 17 of 48 sites of Ni and 12 of 44 of Ir, against 4% of all others.", "The gradients are those of the magnetic state, whose order, uneven filling of the orbitals or slight distortion can give a site a gradient or an asymmetry that the structure's symmetry forbids. Where it makes a site's atoms differ, the largest is given. An NQR line leaves out the hyperfine field of that order, which would split it.", "The remaining notes are on the crystal's structure and ground state.", "In our tests on oxides of divalent Mn or Ni, the gap in r²SCAN with a U was mostly too narrow, by up to 1.8 eV.", "r²SCAN+U can choose the wrong magnetic order, or give one to a crystal that really has none."], "caution": "Some of these results are doubtful; see the notes after them.", "structure": {"cell": {"a": 9.6, "c": 8.046}, "sites": [["Ba", "3a", 0, 0, 0], ["Ni", "9d", 0.5484, 0, 0], ["C", "3b", 0, 0, 0.5], ["C", "9e", 0.4496, 0, 0.5], ["O", "9e", 0.5863, 0, 0.5], ["O", "9e", 0.8652, 0, 0.5], ["O", "18f", 0.0115, 0.2146, 0.2013]], "relaxed_in": "r²SCAN+U (U = 2.4 eV on Ni)", "starting_structure": "a calculated one from the Alexandria database"}, "values": {"sites": {"Ba": {"Vzz_1e21_V_per_m2": -11.8, "asymmetry": 0.0, "isotope": "137Ba", "quadrupole_coupling_size_MHz": 67.3, "highest_NQR_line_MHz": 33.7}, "Ni": {"Vzz_1e21_V_per_m2": 1.48, "asymmetry": 0.07, "isotope": "61Ni", "quadrupole_coupling_size_MHz": 5.79, "highest_NQR_line_MHz": 2.9}, "C1": {"Vzz_1e21_V_per_m2": 2.9, "asymmetry": 0.0}, "C2": {"Vzz_1e21_V_per_m2": 2.68, "asymmetry": 0.17}, "O1": {"Vzz_1e21_V_per_m2": 12.6, "asymmetry": 0.73, "Vzz_axis": "at right angles to c (towards a neighbouring C)", "isotope": "17O", "quadrupole_coupling_size_MHz": 7.77, "highest_NQR_line_MHz": 2.15}, "O2": {"Vzz_1e21_V_per_m2": -13.7, "asymmetry": 0.9, "Vzz_axis": "at 90° to its shortest bond (to C)", "isotope": "17O", "quadrupole_coupling_size_MHz": 8.49, "highest_NQR_line_MHz": 2.28}, "O3": {"Vzz_1e21_V_per_m2": 12.9, "asymmetry": 0.97, "Vzz_axis": "towards a neighbouring C", "isotope": "17O", "quadrupole_coupling_size_MHz": 8.01, "highest_NQR_line_MHz": 2.13}}}, "ground_state": {"method": "r²SCAN+U", "program": "our DFT code", "energy_above_hull_meV_per_atom": 66, "magnetic_order": "antiferromagnetic"}, "notes_on_the_results": {"notes": ["By Löwdin's projections, O1's p orbital along the axis of Vzz holds 1.44 electrons, and the two across it 1.75 each on average; O2's p orbital along the axis of Vzz holds 1.85 electrons, and the two across it 1.55 each on average; O3's p orbital along the axis of Vzz holds 1.45 electrons, and the two across it 1.73 each on average. These counts move charge from anions to cations, so they compare only between sites with like neighbours, and to about 0.03 electron. In our tests such counts followed large changes of a gradient, but not always those of about 10%.", "Where the asymmetry is near 1, Vzz's sign and axis say little."]}, "run_times": {"this_property": ["Our DFT code, r²SCAN+U single point with electric field gradients (40 atoms, 108 k-points, spin-polarised): 48 s on 16 vCPUs (AMD EPYC).", "Our DFT code, r²SCAN+U single point (40 atoms, 108 k-points, spin-polarised): 52 s on 16 vCPUs (AMD EPYC).", "Together these used 27 vCPU-minutes."]}}